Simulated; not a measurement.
{"material": "amorphous Si₅₄Al₂₄Y₂₂ oxynitride with 18% N", "nominal_atomic_percent": {"Al": 9.15, "N": 11.14, "O": 50.75, "Si": 20.58, "Y": 8.38}, "how_its_cells_were_made": "The learned potential PET-MAD-S 1.6 cooled 6 melts of about 99 atoms (starting temperature 3900 to 4500 K) at 86 to 99 K/ps, with its pressure corrected to DFT's, to 45% of their starting temperature, and then to 300 K in a few ps. VASP, in r²SCAN+rVV10 without spin, then relaxed each glass's atoms and volume at 0 K. Springs kept the hot anions from pairing. So fast a quench leaves more disorder than a real glass has, and the composition may really crystallise or unmix.", "cells": 6, "density": {"method": "The volume that VASP's r²SCAN+rVV10 gave after the learned potential's quench.", "known_error": "It was 4% from the measured density (root mean square) in 45 oxide glasses and dense films.", "g_per_cm3": 3.28}, "thermal_conductivity": {"method": "Calculated by the harmonic theory of Allen and Feldman, in r²SCAN+rVV10 without spin, by our plane-wave PAW DFT code. That relaxed each cell's atoms again at its volume, to 0.003 eV/Å, and found its force constants by perturbation theory, at 500 eV and Γ. They were interpolated to 4×4×4 wavevectors, with the long-ranged forces of the Born charges. A mode's diffusivity sums its couplings to the others by the heat flux, and we gave that sum's delta function a Gaussian's standard deviation of 1.4 to 1.5 meV, which is four spacings of the lower half of the modes. The modes have Bose–Einstein statistics, and the structure is frozen at every temperature. Anharmonicity, the long free paths of sound waves, any electrons' heat and a film's interfaces are left out.", "known_error": "It usually reads low, and it failed its check on films. For about 55 bulk oxide glasses at room temperature, it gave a median 0.8 of the measured value, and 0.65 to 1.1 for eight in ten. About a quarter of those were measured as diffusivities, which we multiplied by our own heat capacities. For 19 oxide and nitride films the median was 0.8 too, but that range was 0.5 to 1.6, and it predicted the changes between one laboratory's films no better than assuming none. In–Zn and In–Ga–Zn oxides read 0.45 to 0.75, and no oxide of Hf or Zr could be checked. Other temperatures are nearly unchecked, and the cold values can be much lower still, as Si₃N₄'s was at 100 K.", "numerical_tests": "In tests on three to fourteen oxide cells each, other k-points, a higher cutoff or HSE06 moved the value at 300 K by under 2%. Twice the atoms moved Al₂O₃'s by 2%, and SiO₂'s by −1 ± 8%. VASP's force constants, with our own sum, agreed within 3% in two cells.", "at_300_k_w_per_m_k": 0.884, "its_standard_error_over_the_cells": 0.02, "by_cell_at_300_k_w_per_m_k": {"1": 0.909, "2": 0.85, "3": 0.96, "4": 0.846, "5": 0.838, "6": 0.902}, "thermal_diffusivity_at_300_k_mm2_per_s": 0.432, "by_temperature_w_per_m_k": {"100 K": 0.414, "150 K": 0.592, "200 K": 0.721, "250 K": 0.814, "300 K": 0.884, "400 K": 0.978, "500 K": 1.03, "600 K": 1.07}}, "minimum_thermal_conductivity": {"method": "Cahill and Pohl's formula, for comparison, with the speeds of sound from Voigt's averages of VASP's r²SCAN+rVV10 elastic constants. For those a learned potential proposed how the ions follow a strain.", "known_error": "For about 75 oxides and nitrides, the value at 300 K was a median 1.0 times the measured one, and 0.7 to 1.6 for eight in ten. Such cells' Young's moduli average about a fifth under the measured ones, so the speeds are probably a tenth low.", "longitudinal_and_transverse_speeds_km_per_s": [6.35, 3.57], "at_300_k_w_per_m_k": 1.1, "at_high_temperature_w_per_m_k": 1.4}, "thermodynamics": {"method": "Our harmonic sums over the same r²SCAN+rVV10 modes of our DFT code, at constant volume.", "known_error": "They weren't checked against measurements. They leave out anharmonicity, expansion, the glass transition and the configurational entropy.", "heat_capacity_j_per_g_k": {"100 K": 0.218, "150 K": 0.35, "200 K": 0.46, "250 K": 0.551, "300 K": 0.625, "400 K": 0.732, "500 K": 0.801, "600 K": 0.847}, "vibrational_entropy_at_300_k_j_per_k_and_mole_of_atoms": 14.8, "zero_point_energy_mev_per_atom": 93.6}, "vibrations": {"method": "Our sums over the same harmonic r²SCAN+rVV10 modes and Allen–Feldman diffusivities of our DFT code, with the cells pooled. A participation ratio is 1 where all atoms share a mode's energy equally.", "known_error": "They weren't checked against measurements. In four cells of various glasses, VASP's wavenumbers agreed within about 5 cm⁻¹ (root mean square). So small a cell describes the lowest band poorly, and overstates a localised mode's participation ratio.", "columns": ["per cent of the modes", "their mean diffusivity in mm²/s", "per cent of the conductivity at 300 K", "their mean participation ratio at Γ", "per cent of the infrared intensity at Γ, by the Born charges of every cell"], "by_wavenumber_per_cm": {"0 to 100": [4.9, 0.848, 15.1, 0.23, 0.5], "100 to 200": [13.3, 0.576, 26.7, 0.35, 2.3], "200 to 300": [14.0, 0.461, 20.9, 0.46, 4.0], "300 to 400": [13.2, 0.391, 14.9, 0.44, 6.7], "400 to 500": [11.6, 0.335, 9.8, 0.42, 10.3], "500 to 600": [8.6, 0.284, 5.2, 0.36, 7.6], "600 to 700": [6.9, 0.244, 2.9, 0.3, 7.1], "700 to 800": [6.0, 0.176, 1.5, 0.23, 8.2], "800 to 900": [6.4, 0.15, 1.0, 0.17, 17.4], "900 to 1000": [6.3, 0.19, 1.0, 0.15, 15.5], "1000 to 1100": [5.4, 0.217, 0.7, 0.13, 13.1], "1100 to 1200": [2.9, 0.173, 0.2, 0.07, 6.2], "1200 to 1300": [0.4, 0.147, 0.0, 0.04, 1.2]}}, "dielectric_response": {"method": "Perturbation theory in r²SCAN+rVV10 by our DFT code, on a shifted 2×2×2 mesh, with the ions' part from the harmonic modes at Γ. One soft mode can dominate that part in a cell, so these are medians over every cell.", "known_error": "These weren't themselves checked against measurements. In 356 oxide cells both constants were a median 2% above those of a method in VASP, whose static constant erred by about 25% against measured oxides. That one was 1.6 to 1.8 times too high for five of nine films with much La or Zr, and only 0.4 to 0.6 of the four highest measured constants, those of Nb₂O₅, SrTa₂O₆, LaLuO₃ and a bismuth borate.", "electronic_dielectric_constant": 2.98, "static_dielectric_constant": 8.28, "mean_born_charges_e": {"Al": 2.74, "N": -2.19, "O": -1.9, "Si": 3.17, "Y": 3.59}}, "run_times": ["r²SCAN+rVV10 relaxation, perturbation theory with a field and Allen–Feldman sums in our DFT code, 6 runs (97 to 102 atoms): 304 to 415 s each on 16 vCPUs (AMD EPYC)."]}